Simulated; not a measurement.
{"formula": "ScZrP", "space_group": "P-62m", "property": "optical response and colour of a metal", "method": {"name": "r²SCAN", "program": "dft", "known_error": "In our tests on 21 metals, its reflectance near 633 nm missed the measured one by 4 percentage points in the median, but by 19 to 28 in copper, TiN and AuAl₂, and in an earlier test by 38 in VN."}, "notes": ["The spectrum is that of independent particles, without local fields or spin–orbit coupling. The free electrons' damping isn't calculated, but taken as 0.1 eV. The transitions between bands are smeared by 0.1 eV, and their lifetimes, which would smooth peaks and dips, are left out.", "A reflectance is a flat surface's at normal incidence, and the colour is that of its mirror reflection in daylight. They and ε are means over polarisations. The film is free-standing and has that mean ε, and the sunlight is AM1.5G. The sphere is far smaller than the wavelength, and a value for a range is a mean over photon energy. The dip is the lowest clear local minimum from 390 to 750 nm, and its place is only rough.", "The lowest plasmon is taken as the first energy at which ε₁ rises through zero with an ε₂ under 2, or under 5 if that zero is sharp. The strongest peak of energy loss can lie far higher. Over 8 eV ε₁ often grazes zero, so the plasmon can be many eV wide, and another zero could have counted. Its energy hasn't been tested against measurement."], "structure": {"cell": {"a": 7.161, "c": 3.695}, "sites": [["Sc", "3f", 0.2539, 0, 0], ["Zr", "3g", 0.591, 0, 0.5], ["P", "1b", 0, 0, 0.5], ["P", "2c", "1/3", "2/3", 0]], "relaxed_in": "r²SCAN", "starting_structure": "a calculated one from the Alexandria database"}, "values": {"unscreened_plasma_energy_of_free_electrons_eV": 2.79, "least_unscreened_plasma_energy_over_polarisations_eV": 1.83, "polarisation_of_plasmon_and_onset": "along c", "lowest_plasmon_eV": 17.79, "interband_onset_eV": null, "reflectance_percent": {"450 nm": 40, "550 nm": 60, "633 nm": 60, "650 nm": 60}, "permittivity_at_633_nm": {"ε1": 0.43, "ε2": 33}, "dip_in_reflectance": {"wavelength_nm": 420, "reflectance_percent": 36}, "interband_ε2": {"0.5 eV": 28, "0.75 eV": 19, "1 eV": 15, "1.25 eV": 19, "1.5 eV": 21, "2 eV": 31, "3 eV": 10, "5 eV": 10}, "colour_CIELAB": {"L*": 81, "a*": -5, "b*": 19, "C*": 19}, "sunlight_absorbed_by_an_opaque_piece_percent": 48, "daylight_through_a_10_nm_film_percent": 21, "width_of_hyperbolic_range_eV": 0.0, "absorption_of_a_small_sphere_in_water_um2_per_um3": {"400 to 700 nm": 17, "700 to 1350 nm": 3.5}, "mean_interband_ε2_from_800_to_2500_nm": 19}, "ground_state": {"method": "r²SCAN", "program": "dft", "energy_above_hull_meV_per_atom": 18, "magnetic_order": "none"}, "notes_on_the_results": {"notes": ["The free electrons' plasma energy is 2.79 eV (1.8 across c and 4.1 along c). The plasmon is given for light polarised along c, where the crystal conducts best. That polarisation's ε₁ first rises through zero at 0.90 eV, but with an ε₂ of 17 that is too damped to count as a plasmon. The lowest zero that is sharp, or has little loss, is the plasmon at 17.79 eV.", "Up to 8 eV, the mean ε₂ of the transitions between bands has local peaks of 36 at 1.8 eV, 12 at 3.3 eV, 13 at 4.7 eV and 10 at 6.5 eV. For light polarised along c, the ε₂ of the transitions between bands is already over 1 at 0.3 eV, the lowest energy that is looked at, so no onset is given. A clear window, in which it stays under 1 just above the plasmon, is looked for only where the plasmon lies under 5 eV.", "At 633 nm, by axis, ε is 0.23 + 39i across c and 0.83 + 20i along c. Depending on the polarisation, it reflects 64% across c and 53% along c, a contrast of 11 points.", "Between 0.5 and 5 eV, a small sphere of it in water absorbs with its most prominent peak at 2.60 eV, where its cross-section for each volume is 27 μm² per μm³ and ε is −2.0 + 10i for the polarisation that absorbs most. By 5 eV that cross-section has risen further, to 51. The sphere's plasmon needs ε₁ near −3.5 and a small ε₂.", "From 0.3 eV, the lowest energy that is looked at, to 0.90 eV, ε₁ is negative for one polarisation and positive for another, and that is the widest of several such stretches. But to count as hyperbolic it has to be larger in size than ε₂ in both, and no such range is 0.05 eV wide. Within that stretch it comes nearest at 0.74 eV, where ε is 10 + 21i across c and −10 + 21i along c."]}, "run_times": {"this_property": ["r²SCAN single point with independent-particle optics (9 atoms, 432 k-points, 122 bands, k·p interpolation between the k-points): 74 s on 4 vCPUs (AMD EPYC)."]}}